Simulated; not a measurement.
{"formula": "NaRhTe2", "space_group": "P-3m1", "property": "spin–orbit splittings at the band edges", "method": {"name": "r²SCAN with spin–orbit coupling", "program": "dft", "known_error": "In our tests on 11 semiconductors with no atom heavier than tellurium, r²SCAN's split-off energies were typically 5% under the measured ones (in Carrier and Wei, arXiv:cond-mat/0403409), while its gaps are usually too narrow, and its spin splittings have had only one test against measurement (Sakano et al., arXiv:1205.3005)."}, "notes": ["The bands, and so the gap, were made self-consistent with spin–orbit coupling, with no atom moved.", "The crystal has an inversion, which with time reversal keeps every level twofold, so no band's spins are split.", "Coordinates of k are in the reciprocal axes of the conventional cell.", "The remaining notes are on the crystal's structure and ground state.", "With spin–orbit coupling a gap in r²SCAN+rVV10 is usually too narrow, so it needn't be nearer the real one than the gap without."], "caution": "The crystal's structure or ground state is in some doubt; see the notes after the results.", "values": {"r²SCAN_gap_without_the_coupling_eV": 0.45, "r²SCAN_gap_with_the_coupling_eV": 0.25, "valence_top_at": "Γ", "conduction_bottom_at": "near k = (0.27, 0, 0.31)", "valence_spin_splitting_meV": 0, "valence_spin_splitting_coefficient_α_eV_Å": 0, "conduction_spin_splitting_meV": 0, "conduction_spin_splitting_coefficient_α_eV_Å": 0}, "structure": {"cell": {"a": 4.049, "c": 6.96}, "sites": [["Na", "1a", 0, 0, 0], ["Rh", "1b", 0, 0, 0.5], ["Te", "2d", "1/3", "2/3", 0.3105]], "relaxed_in": "r²SCAN+rVV10", "starting_structure": "a calculated one from the Alexandria database"}, "ground_state": {"method": "r²SCAN+rVV10", "program": "dft", "energy_above_hull_meV_per_atom": 10, "magnetic_order": "none"}, "notes_on_the_results": {"notes": ["Without the coupling, neither edge is a threefold level that lies clear of the other bands, so no split-off energy is given.", "The remaining notes are on the crystal's structure and ground state.", "In r²SCAN+rVV10, a gap as narrow as this crystal's is often half the real one, or less."]}, "run_times": {"this_property": ["r²SCAN single point, 2 runs (4 atoms): 4 s (450 k-points) and 6 s (144 k-points) on 4 vCPUs.", "r²SCAN single point with band energies, 4 runs (4 atoms, 288 k-points): from 4 s (bands at 21 k-points) to 10 s (bands at 87 k-points) on 4 vCPUs, summing to 29 s.", "r²SCAN+SOC single point with band energies (4 atoms, 196 k-points, with a search for the band edges over many further k-points): 6 s on 16 vCPUs (Intel Xeon).", "Together these used 4.2 vCPU-minutes."]}}